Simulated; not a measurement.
{"formula": "Na3AuO2", "space_group": "P4_2/mnm", "property": "electric field gradients and quadrupole couplings", "method": {"name": "r²SCAN", "program": "dft", "known_error": "These runs use's own PAW data, which differ from the ground state's."}, "notes": ["The gradients are for atoms at rest. Vzz is the tensor's principal value of largest size. A coupling is the size of eQVzz/h, for the isotope's tabulated quadrupole moment Q (Stone, IAEA, INDC(NDS)-0833, 2021). A site's number counts its element's sites in the structure's order.", "Spin–orbit coupling is left out, which can move the gradients at and beside Au. In our tests it moved some heavy elements' by next to nothing, and Bi's in Bi₂Se₃ by over half.", "The remaining notes are on the crystal's structure and ground state.", "In our tests on compounds of Rh, Ir, Pd, Pt or Au with oxygen or a halogen, the gap in r²SCAN was typically 30 to 50% narrower than HSE06's, which may itself be too wide."], "values": {"sites": {"Na1": {"Vzz_1e21_V_per_m2": -4.53, "asymmetry": 0.09, "isotope": "23Na", "quadrupole_coupling_size_MHz": 11.4, "highest_NQR_line_MHz": 5.7}, "Na2": {"Vzz_1e21_V_per_m2": -2.1, "asymmetry": 0.62, "isotope": "23Na", "quadrupole_coupling_size_MHz": 5.28, "highest_NQR_line_MHz": 2.8}, "Au": {"Vzz_1e21_V_per_m2": -54.4, "asymmetry": 0.05, "Vzz_axis": "at right angles to c (towards a neighbouring O)", "isotope": "197Au", "quadrupole_coupling_size_MHz": 720, "highest_NQR_line_MHz": 360}, "O": {"Vzz_1e21_V_per_m2": 10.5, "asymmetry": 0.05, "isotope": "17O", "quadrupole_coupling_size_MHz": 6.53, "highest_NQR_line_MHz": 1.96}}}, "structure": {"cell": {"a": 9.655, "c": 4.566}, "sites": [["Na", "4f", 0.1561, 0.1561, 0], ["Na", "8i", 0.1507, 0.4857, 0], ["Au", "4g", 0.1672, 0.8328, 0], ["O", "8i", 0.0167, 0.6898, 0]], "relaxed_in": "r²SCAN", "starting_structure": "a calculated one from the Materials Project"}, "ground_state": {"method": "r²SCAN", "program": "dft", "energy_above_hull_meV_per_atom": 0, "magnetic_order": "none"}, "notes_on_the_results": {"notes": ["Among the atoms of Au, Vzz lies along 2 different directions.", "By Löwdin's projections in the DFT code, Au's d orbitals hold 9.50 electrons, and dxy + dx²−y² − (dxz + dyz)/2 − dz² is +0.46, with z along the axis of Vzz. These counts move charge from anions to cations, so they compare only between sites with like neighbours, and to about 0.03 electron. A positive imbalance makes Vzz more positive, but uneven p orbitals, which aren't counted, often outweigh it.", "The gradient at Au is less sure than the known error says. Those of linear gold(I) were 11 to 38% too small, and those of square-planar gold(III) up to 1.9 mm/s off, most of all where the measured one is near zero."]}, "run_times": {"this_property": ["r²SCAN single point with electric field gradients (24 atoms, 90 k-points): 44 s on 4 vCPUs (Intel Xeon).", "r²SCAN single point (24 atoms, 90 k-points): 51 s on 4 vCPUs (AMD EPYC).", "Together these used 6.3 vCPU-minutes."]}}